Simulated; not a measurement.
{"fragment": "NiI2", "formula": "NiI2", "face": "NiSi₂(111)", "about": "Part of a network of reactions for the thermal atomic layer deposition of NiSi2 on itself. The slab was cut from the crystal at rev-vdW-DF2's lattice (a = 5.437 Å), and is 10.9 Å thick, with its lowest 50% of atoms held and Si outermost. In rev-vdW-DF2 it had the lowest surface energy of 18 endings of 9 low-index faces that aren't polar, each in its smallest cell, at chemical potentials midway between those of the film's equilibria with its two neighbouring solids. In rev-vdW-DF2's tests of this slab with Cl, CO and an adatom, a finer k-mesh than the energies' moved an energy of adsorption by up to 0.02 eV (2.5%), a wider cell (where the site was the same) by 0.009 eV (1.1%), and more held layers by 0.01 eV (1.2%), where the percentages are of those energies' mean size.", "method": "Plane-wave PAW DFT. rev-vdW-DF2 made the structures and vibrations, from starts that learned potentials proposed, and r²SCAN+rVV10, optB88-vdW and RPBE are single points on those structures. optB88-vdW is close kin to rev-vdW-DF2, so their agreement shows little, and RPBE has no dispersion, so it binds large fragments too weakly. A star marks what is adsorbed. Each fragment is alone in its cell on a clean face, where a film that grows is crowded and rough. Energies are electronic, with no zero-point energy unless they say so. The slab is Ni36Si72, with its lowest 54 atoms held, in a cell of 1.15 nm² by 27.5 Å, with a dipole correction. Its k-mesh is 2×2 shifted for structures and 3×3 shifted for energies, which are extrapolated from a Gaussian smearing of 0.2 eV. Each energy had a search for lower electronic states. rev-vdW-DF2's also tested for a magnet, and the other methods have spin only where it found one. Free molecules and solids were relaxed in rev-vdW-DF2 too, in cells and meshes of their own, and each method has one cutoff for them and the slab. Atoms count as bonded within 1.22 times the sum of their covalent radii plus 0.1 Å, and hollows of different stacking aren't told apart. Wavenumbers are with the slab held still, so by the reduced mass the stretch of a bond to one of its atoms is too low, by up to about half where that atom is much the lighter.", "search": "The learned potential PET-MAD relaxed 112 starts, which were made by docking it at random sites. It then tried 64 changes to the lowest. Another learned potential relaxed 144 more starts. DFT relaxed 3 of the proposed structures.", "known_errors": ["Against 9 binding energies of H, O and small molecules on Ru, Rh and Ir, derived from measurements, the mean absolute error was 0.33 eV (29% of the mean size) in rev-vdW-DF2, 0.49 (43%) in r²SCAN+rVV10, 0.33 (29%) in optB88-vdW and 0.29 (25%) in RPBE. In rev-vdW-DF2, all of them were too strong. RPBE's error is mostly that of NH₃ and two alkanes, which it binds too weakly or not at all. In rev-vdW-DF2, 7 differences between them of over 0.2 eV (0.61 on average) were 25% off, and 100% had the right sign. So rev-vdW-DF2 missed our pass mark (0.2 eV and 25%, with differences under 50% off and 85% right in sign). Trends between faces are barely tested. No measured case had a halogen, a precursor or a large ligand, or was on Mo or a compound.", "In all 26 whole reactions that were checked against tabulated enthalpies (of metal halides, carbonyls and RuO₄), all four methods put the way from the gaseous precursor to the film too far uphill, by a mean 1.6 to 1.9 eV a molecule (47% to 57% of the mean size). Their spread doesn't show this error, and how it's shared among the steps is unknown.", "A random 75 early fragments were searched again, about three times as hard and from another seed. In rev-vdW-DF2 that found a state over 0.1 eV lower (3% of a mean formation energy) in 6 of them, by at most 0.8 eV. The larger ones among them had had about 50 to 65 starts on PET-MAD, where later ones have 112."], "first_starts_that_became_something_else_on_PET-MAD": {"NiI* + I*": 26, "Ni* + 2 I*": 1}, "adsorption_energy_eV": {"reaction": "NiI2(g) → NiI2*", "unpaired_electrons_in_the_gas": 2, "rev-vdW-DF2": -3.58, "r²SCAN+rVV10": -3.3, "optB88-vdW": -3.56, "RPBE": -2.4, "range": "1.18 eV, 37% of their mean size (0.28 eV without RPBE)", "signs": "agree"}, "formation_energy_eV": {"reaction": "Ni(solid) + 2 HI(g) → NiI2* + H2(g)", "rev-vdW-DF2": -2.69, "r²SCAN+rVV10": -2.72, "optB88-vdW": -2.83, "RPBE": -2.0, "range": "0.83 eV, 32% of their mean size (0.14 eV without RPBE)", "signs": "agree"}, "desorption": {"about": "Whole, by detailed balance with an ideal gas, assuming that every collision sticks with no barrier, on 15 sites a nm². It may react sooner. The adsorbate's atoms vibrate harmonically on a rigid slab, with imaginary modes and those under 50 cm⁻¹ raised to that, which understates the entropy of what is loosely bound.", "°C": [200, 300, 400], "rev-vdW-DF2_zero_point_change_on_adsorbing_eV": 0.02, "free_energy_of_adsorption_at_10_Pa_eV": {"rev-vdW-DF2": [-2.23, -1.96, -1.69], "r²SCAN+rVV10": [-1.95, -1.68, -1.41], "optB88-vdW": [-2.21, -1.94, -1.67], "RPBE": [-1.05, -0.78, -0.51]}, "log10_rate_constant_per_s": {"rev-vdW-DF2": [-20.1, -13.6, -9.0], "r²SCAN+rVV10": [-17.1, -11.2, -7.0], "optB88-vdW": [-19.9, -13.4, -8.9], "RPBE": [-7.5, -3.2, -0.2], "range": [12.6, 10.4, 8.8], "range_without_RPBE": [3.0, 2.4, 2.0]}}, "in_rev-vdW-DF2": {"bonded": "Ni to 1 Ni and 2 Si; I to 1 Si (×2)", "bonds_to_the_slab_Å": {"Ni1–Si(s)": [2.33, 2.33], "Ni1–Ni(s)": [2.49], "I2–Si(s)": [2.64], "I3–Si(s)": [2.82]}, "own_bonds_Å": {"Ni1–I2": 2.59, "Ni1–I3": 2.51}, "bader_charge_e": -0.59, "bader_charges_e": {"Ni1": 0.0, "I2": -0.32, "I3": -0.28}, "work_function_eV": {"clean": 4.74, "with_it": 4.89}, "d_band_centre_of_the_bonded_atoms_when_clean_eV": -2.67, "largest_move_of_a_slab_atom_Å": 0.15, "wavenumbers_cm-1": "30 38 43 74 88 104 137 181 206", "poses_and_their_eV_above_it_on_the_structures_mesh": [["Ni to 1 Ni and 2 Si; I to 1 Si (×2)", 0.0], ["Ni to 1 Ni and 3 Si; I to 1 Si (×2)", 0.19]], "structure_Å": "Ni1 0.00 0.00 1.47; I2 -2.03 -1.18 2.56; I3 1.94 1.13 2.60; Ni(s) -0.74 -0.43 -0.87; Si(s) 1.17 -1.45 0.07; Si(s) -0.67 1.74 0.08; Si(s) -2.62 -1.51 0.01; Si(s) 3.05 1.76 0.08"}, "run_times": ["a search for a fragment's poses with the learned potential PET-MAD (111 atoms): 632 s on 16 vCPUs (AMD EPYC).", "relaxations with a learned potential, and not DFT (111 atoms): 20 s on one shared H100.", "rev-vdW-DF2 relaxation of a slab, 4 runs (108 to 111 atoms): 33 to 166 s each on 16 vCPUs (AMD EPYC).", "rev-vdW-DF2 single point on a slab, with a search for lower electronic states, 3 runs (108 to 111 atoms): 26 to 305 s each on 16 vCPUs (AMD EPYC).", "r²SCAN+rVV10 single point on a slab, with a search for lower electronic states, 2 runs (108 to 111 atoms): 128 to 150 s each on 16 vCPUs (AMD EPYC).", "optB88-vdW single point on a slab, with a search for lower electronic states, 2 runs (108 to 111 atoms): 47 to 54 s each on 16 vCPUs (AMD EPYC).", "RPBE single point on a slab, with a search for lower electronic states, 2 runs (108 to 111 atoms): 42 to 45 s each on 16 vCPUs (AMD EPYC).", "rev-vdW-DF2 force constants of an adsorbate by finite differences in the DFT code (111 atoms): 723 s on 16 vCPUs (Intel Xeon)."]}